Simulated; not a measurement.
{"formula": "EuGe2VO7", "space_group": "C2", "property": "band gap", "method": {"name": "HSE06, without phonons or spin–orbit coupling", "program": "dft", "known_error": "In our tests on 44 magnetic insulators of 3d metals, HSE06 missed the measured gap, mostly an edge of absorption, by 0.7 eV on average, and was usually too wide."}, "notes": ["The least direct gap is taken within one spin.", "HSE06's band edges were sought on its k-mesh, at points where the ground state's bands lie at or near their edges, and where its own levels pointed to a narrower gap. So a place that symmetry doesn't fix is usually taken from those bands, and is only rough.", "HSE06 can hold up moments and open a false gap in a compound that is really a metal, as many with one d electron or a mixed valence are.", "HSE06 with spin–orbit coupling isn't set up here for magnets.", "Spin–orbit coupling, which is left out, splits a partly filled f shell, and may change this gap markedly.", "Coordinates of k are in the reciprocal axes of the conventional cell.", "The remaining notes are on the crystal's structure and ground state.", "r²SCAN can make the volume of a compound of divalent Eu 5% too small. It also binds trivalent Eu too weakly, by about 0.6 eV for each Eu atom beyond its usual error, in our test against measurement.", "r²SCAN+U can choose the wrong magnetic order, or give one to a crystal that really has none."], "caution": "The crystal's structure or ground state is in some doubt; see the notes after the results.", "structure": {"cell": {"a": 6.864, "b": 8.564, "c": 4.79, "beta": 99.1}, "sites": [["Eu", "2a", 0, 0, 0], ["Ge", "4c", 0.2254, 0.2732, 0.4265], ["V", "2a", 0, 0.5965, 0], ["O", "2b", 0, 0.1883, 0.5], ["O", "4c", 0.1135, 0.7811, 0.257], ["O", "4c", 0.1898, 0.4441, 0.2295], ["O", "4c", 0.2129, 0.6205, 0.7893]], "relaxed_in": "r²SCAN+U (U = 1 eV on V)", "starting_structure": "a calculated one from the Alexandria database"}, "values": {"band_gap_eV": 0.96, "gap_type": "indirect", "valence_top_at": "near k = (0.44, 0, −0.22)", "conduction_bottom_at": "near k = (0.49, 0, 0.11)", "least_direct_gap_eV": 1.0, "least_direct_gap_at": "near k = (0.44, 0, −0.22)", "band_gap_with_spin_orbit_eV": null, "sizes_of_the_largest_moments_within_atomic_spheres_μB": {"Eu": 5.93, "V": 1.48}}, "ground_state": {"method": "r²SCAN+U", "program": "dft", "energy_above_hull_meV_per_atom": 64, "band_gap_eV": 0.0, "magnetic_order": "ferromagnetic", "kind_of_order_is_decided_in_this_method": false}, "notes_on_the_results": {"notes": ["Both edges belong to the majority spin.", "The structure was relaxed as a metal's, since r²SCAN+U leaves it no gap.", "The remaining notes are on the crystal's structure and ground state.", "Its Eu has a moment of about 6 μB, which marks it as trivalent, or nearly so. The real trivalent ion has no moment in its ground state, since its orbital moment, which is left out here, cancels its spin. r²SCAN+U also puts its one empty majority-spin 4f level at or just above the Fermi level, which closes any real gap or makes it far too narrow.", "The magnetic order is undecided, since the lowest states are too close to rank with confidence.", "r²SCAN puts europium's filled 4f states too high, which often closes a gap, and then makes its magnetic order unreliable. In that functional the crystal's electrons nearly fill whole bands, so the real one may well be a semiconductor."]}, "run_times": {"this_property": ["HSE06 single point with band energies, 3 runs (11 atoms, 135 k-points, bands at 9 k-points, spin-polarised): 63 s to 3.6 min each on 16 vCPUs, summing to 5.8 min.", "PBEsol+U single point, 2 runs (11 atoms, 3×3×3 k-mesh, spin-polarised): 7 to 9 s each on 4 vCPUs (Intel Xeon).", "PBEsol+U search for the lowest filling of the orbitals (11 atoms, 3×3×3 k-mesh, spin-polarised, light settings): 2.3 min on 4 vCPUs (Intel Xeon).", "Together these used 1.7 vCPU-hours."]}}